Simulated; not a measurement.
{"formula": "Sr2Si5N8", "space_group": "Pmn2_1", "property": "lattice thermal conductivity", "of": {"temperature_K": 300}, "method": {"name": "the phonons' Boltzmann equation with three-phonon, four-phonon and isotope scattering, and wave-like tunnelling between branches, on forces from r²SCAN", "program": "The DFT code, phono3py 4.13 and FourPhonon 1.3, with our own scripts for the force constants", "known_error": "Our test against measurement left out runs that failed such a check."}, "notes": ["The crystal is taken as perfectly ordered, and any mixing of its elements on one kind of site, as in a solid solution, would usually lower the conductivity, and greatly if their masses differ widely.", "An element's sites are numbered in the order in which the structure lists them.", "Wavevectors q are in the reciprocal axes of the conventional cell.", "The remaining notes are on the crystal's structure and ground state.", "The gap in r²SCAN is typically 20 to 30% too narrow, by our tests."], "caution": "Some of these results are doubtful; see the notes after them.", "values": {"conductivity_W_per_m_K": null}, "structure": {"cell": {"a": 5.707, "b": 6.834, "c": 9.331}, "sites": [["Sr", "2a", 0, 0.117, 0], ["Sr", "2a", 0, 0.1285, 0.3682], ["Si", "2a", 0, 0.5801, 0.9071], ["Si", "2a", 0, 0.5982, 0.4663], ["Si", "2a", 0, 0.9453, 0.6907], ["Si", "4b", 0.2482, 0.6672, 0.1854], ["N", "2a", 0, 0.414, 0.5951], ["N", "2a", 0, 0.5746, 0.0965], ["N", "2a", 0, 0.8093, 0.8462], ["N", "2a", 0, 0.8255, 0.5299], ["N", "4b", 0.2473, 0.0872, 0.6964], ["N", "4b", 0.2494, 0.5559, 0.3573]], "relaxed_in": "r²SCAN", "starting_structure": "a calculated one from the Materials Project"}, "ground_state": {"method": "r²SCAN", "program": "dft", "energy_above_hull_meV_per_atom": 0, "magnetic_order": "none"}, "notes_on_the_results": {"notes": ["The conductivity isn't settled, since the mesh of phonons is too coarse for it.", "The solution itself came to 3.74 W/(m K), as a mean over directions. That and the figures below may be far off, and count as no values. The force constants were fitted to the forces in 70 randomly displaced supercells, with Born charges found by perturbation theory with r²SCAN.", "By direction, the solution came to 3.90 W/(m K) along a, 2.97 along b and 4.34 along c.", "The heat capacity is 2.09 MJ/(m³ K). In displacements as large as classical thermal motion's, the cubic forces are 12% of the harmonic ones. The strongest bonds set that figure, which says little of a loosely held atom. Over all the modes, most of which carry little heat, the phonons' widths are on average 2.4% of their frequencies. Four-phonon collisions make 15% of the scattering of those that carry the heat.", "Half of the heat is carried by phonons below 255 cm⁻¹, and nine tenths below 595, in a spectrum that reaches 1179. Half is carried by free paths of over 4.1 nm, in modes that hold 5.5% of the heat capacity. Half is carried by phonons that are faster than 2.8 km/s, and half by those that live longer than 1.7 ps. These medians follow whichever modes still carry the heat, so more scattering can raise them.", "By frequency, in steps of 100 cm⁻¹ from zero, the shares of the heat are 36, 8, 14, 14, 12, 7 and 6%, with 4% above 700. By branch, counted from the lowest at each wavevector, the first 6 carry 4, 14, 2, 12, 4 and 0%, and the other 84 together 63%.", "These are the 8 modes with the largest shares of the heat on this mesh of 175 wavevectors, each with its number of equivalent wavevectors, its frequency, speed and lifetime, and their joint share: branch 4 at q = (0, 0, 1/5), ×2, 60 cm⁻¹, 7.0 km/s, 28 ps, 8.2%; branch 2 at q = (0, 0, 1/5), ×2, 38 cm⁻¹, 5.0 km/s, 32 ps, 4.8%; branch 2 at q = (0, 1/5, 1/5), ×4, 53 cm⁻¹, 3.7 km/s, 21 ps, 4.2%; branch 2 at q = (0, 1/5, 0), ×2, 48 cm⁻¹, 3.8 km/s, 18 ps, 2.5%; branch 5 at q = (0, 1/5, 0), ×2, 80 cm⁻¹, 6.2 km/s, 6.2 ps, 2.2%; branch 4 at q = (1/7, 0, 0), ×2, 71 cm⁻¹, 6.5 km/s, 6.5 ps, 2.1%; branch 1 at q = (0, 0, 1/5), ×2, 36 cm⁻¹, 4.3 km/s, 17 ps, 1.9%; branch 2 at q = (1/7, 0, 0), ×2, 40 cm⁻¹, 4.1 km/s, 14 ps, 1.8%. The modes nearest Γ also stand for the longer waves that the mesh misses, so their shares, and those of the lowest frequencies, depend on the mesh.", "It would be 19% higher without four-phonon scattering, 2% higher with one isotope of each element, and the same by relaxation times, which treat every collision as resisting the flow. Tunnelling between modes gives 17% of it, or 0.62 W/(m K), which is left out of the shares of the heat above. Our own correction for the longest sound waves, which phono3py's mesh samples poorly, gives 8% of the conductivity. In grains of 100 nm, whose walls scatter every phonon, it is 3.16 W/(m K), or 84% as much. Of the heat in those grains, tunnelling aside, half is carried below 299 cm⁻¹ and nine tenths below 619, and the lowest three branches carry 14%. With the bulk crystal's tunnelling, the conductivity within such a grain is 3.64 W/(m K) along a, 2.57 along b and 3.25 along c. Tunnelling isn't calculated again for the mean values without four-phonon scattering, with one isotope of each element and in grains, but is held at 0.62 W/(m K).", "By the fitted force constants, the lowest optical mode at Γ is 51 cm⁻¹, with 57% of its kinetic energy on Sr (47% on Sr1 and 10% on Sr2) and 40% on N (16% on N5 and 11% on N4); and the lowest mode of the waves that double the cell, at q = (0, 1/2, 0), is 41 cm⁻¹, moving the atoms mostly along c, with 70% of its kinetic energy on Sr (41% on Sr2 and 29% on Sr1) and 24% on N (13% on N5).", "A separate calculation of its harmonic spectrum, by frozen waves, found no imaginary mode at its own wavevectors."]}, "run_times": {"this_property": ["Drawing of randomly displaced supercells: 3 s on 4 vCPUs (Intel Xeon).", "r²SCAN single point, 74 runs: from 9 s (90 atoms, 4 k-points) to 38 s (150 atoms, 6 k-points) on 16 vCPUs (AMD EPYC), summing to 23 min.", "r²SCAN DFPT permittivity and Born charges with their ground state (30 atoms, 36 k-points, further k-points of its own for the field's response): 32 s on 16 vCPUs (AMD EPYC).", "phono3py and FourPhonon, phonon Boltzmann transport with three-phonon scattering and randomly sampled four-phonon processes, after a fit of force constants to given forces (30 atoms, 175 three-phonon q-points): 7.5 min on 16 vCPUs (AMD EPYC).", "Together these used 8.2 vCPU-hours."]}}